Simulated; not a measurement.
{"formula": "TmCoO3", "space_group": "Pnma", "property": "orbital make-up of the electronic states", "method": {"name": "r²SCAN+U (U = 2.3 eV on Co), with Löwdin's projections of the states", "program": "our DFT code", "known_error": "In our tests on eleven compounds of Cr to Ni, VASP's U, which acts on other orbitals than our DFT code's, gave the d states 1 to 9 points more of the valence edge, in one made the lowest empty state another band's, and moved the d states' centre up by up to 0.4 eV and the anion's p down by up to 0.6 in the five where those were compared, while another choice of orbitals often changes a share by 10 to 60% of itself."}, "notes": ["Our DFT code projects the states on free atoms' orbitals, made orthogonal by Löwdin's method, and our own script averages over energy, so counts and shares are approximate.", "A shell's centre is the mean energy of the middle 80% of its filled states, over all its element's atoms, and its marks are the means around their 10% and 90% points. Its count includes its share of the bonds, so a formally empty shell has one too.", "What a shell has below the lowest energy that is counted, as in the 2s bands of N, O and F, is left out, so its count can be short.", "Energies are from the valence-band top, and states are counted down to −12 eV. A shell may have gaps between its marks, so its centre is a mean and needn't be a level. Weight in a distant band can pull a mark far out, and the centre too.", "The U lowers the filled states of the shell that it acts on and raises the empty ones, so these figures depend on its size.", "The shares of the highest filled and the lowest empty state are means over any states that are degenerate with them. Those within 0.3 eV can differ, since a flatter band nearby can outweigh that state.", "The rest of the states lies in shells that aren't named, such as most elements' outer s, or in no orbital, as between the atoms. Most metals' empty p shells aren't projected on, so their neighbours' counts and shares take in part of that weight.", "The d shell of Tm is wide enough to take in part of the neighbours' states, so its weight in the filled states can be too high.", "The remaining notes are on the crystal's structure and ground state.", "Tm is calculated as trivalent, with its 4f electrons held in the core, so their moment and levels are left out. Its PAW file is pslibrary's, regenerated with an added f projector that was set by agreement with VASP.", "Tm's empty 4f level may really lie below the conduction band, and narrow the gap.", "In a compound of low-spin Fe, Co or Ni without moments, the gap in r²SCAN+U can be too wide as well as too narrow."], "values": {"filled_shells": {"Tm 5d": {"electrons_per_atom": 1.2, "centre_eV": -3.29, "lower_mark_eV": -5.4, "upper_mark_eV": -0.9}, "Co 3d": {"electrons_per_atom": 7.2, "centre_eV": -2.19, "lower_mark_eV": -4.7, "upper_mark_eV": -0.3}, "O 2p": {"electrons_per_atom": 5.0, "centre_eV": -2.71, "lower_mark_eV": -5.1, "upper_mark_eV": -0.5}}, "shares_within_0.3_eV_of_the_valence_band_top_percent": {"O 2p": 54, "Co 3d": 43, "Tm 5d": 2, "the rest": 2}, "shares_within_0.3_eV_of_the_conduction_band_bottom_percent": {"Co 3d": 78, "O 2p": 15, "Tm 5d": 1, "the rest": 6}, "shares_of_the_highest_filled_state_percent": {"O 2p": 51, "Co 3d": 45, "Tm 5d": 2, "the rest": 1}, "shares_of_the_lowest_empty_state_percent": {"Co 3d": 82, "O 2p": 10, "Tm 5d": 3, "the rest": 5}}, "structure": {"cell": {"a": 5.397, "b": 7.281, "c": 5.057}, "sites": [["Tm", "4c", 0.0756, 0.25, 0.4783], ["Co", "4a", 0, 0, 0], ["O", "4c", 0.468, 0.25, 0.6068], ["O", "8d", 0.1968, 0.553, 0.6901]], "relaxed_in": "r²SCAN+U (U = 2.3 eV on Co)", "starting_structure": "a measured one from the Crystallography Open Database"}, "ground_state": {"method": "r²SCAN+U", "program": "our DFT code", "energy_above_hull_meV_per_atom": 1, "magnetic_order_without_4f_moments": "none"}, "run_times": {"this_property": ["Our DFT code, r²SCAN+U single point with density of states (20 atoms, 100 k-points, 968-point k-mesh for the density of states): 18 s on 16 vCPUs (AMD EPYC)."]}}